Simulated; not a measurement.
{"formula": "NiPS3", "space_group": "R-3", "property": "relaxed structure and formation energy", "method": {"name": "r²SCAN+rVV10", "program": "dft", "known_error": "On layered crystals in our tests, it missed measured formation enthalpies by 0.08 eV per atom and volumes by 1.9% on average. Its competing phases and elements may have used any of our builds. Put on one zero, their energies agreed within 0.13 meV per atom in nine of ten, but about one magnetic run in fifty ended in another state."}, "notes": ["A learned potential took the relaxation's first steps, and DFT finished it. No distortion of lower symmetry was looked for, except any that an order of spins or orbitals brings, so the crystal may be unstable against one.", "The hull is built from a list of measured and predicted phases of these elements, in the same method. Most of those were relaxed by a learned potential and then loosely by DFT, which in a few left the potential's cell as it was.", "In our tests the cohesive energies of 22 transition metals missed by 0.4 eV per atom on average, and a compound carries its elements' errors in proportion.", "Its gap is called direct or indirect in the zone of the magnetic cell, which is twice as large as the crystal's primitive cell and folds its bands.", "Without a U, the gap in r²SCAN+rVV10 of a compound with moments on an open d shell can be several times too narrow.", "r²SCAN+rVV10 can choose the wrong magnetic order, or give one to a crystal that really has none."], "structure": {"cell": {"a": 5.807, "c": 19.025}, "sites": [["Ni", "6c", 0, 0, 0.1666], ["P", "6c", 0, 0, 0.4431], ["S", "18f", 0.0001, 0.3424, 0.4198]], "relaxed_in": "r²SCAN+rVV10", "before_relaxation": {"source": "a calculated one from the Open Quantum Materials Database", "space_group": "R-3", "cell": {"a": 5.817, "c": 20.055}, "sites": [["Ni", "6c", 0, 0, 0.1666], ["P", "6c", 0, 0, 0.4458], ["S", "18f", 0.0002, 0.3455, 0.4242]]}}, "values": {"formation_energy_eV_per_atom": -0.427, "energy_above_hull_meV_per_atom": 0, "cohesive_energy_eV_per_atom": 3.96, "band_gap_eV": 1.54, "gap_is_direct": false, "least_direct_gap_eV": 1.66, "density_g_per_cm3": 3.33, "volume_Å3_per_atom": 18.52, "magnetic_order": "antiferromagnetic", "kind_of_order_is_decided_in_this_method": true, "net_moment_μB_per_formula_unit": 0.0, "dimensions_of_bonding": 2, "is_polar": false, "nearest_neighbours_Å": {"P–S": 2.04, "Ni–S": 2.44}, "neighbours": {"Ni": "6 S at 2.44 Å [NiS₆ octahedron, angles 85 to 96°]", "P": "3 S at 2.04 Å and 1 P at 2.16 Å", "S": "1 P at 2.04 Å and 2 Ni at 2.44 Å"}, "shortest_distances_of_other_pairs_Å": {"Ni–Ni": 3.35}, "lowest_mixture_of_other_formulas": [{"formula": "NiS2", "space_group": "Pa-3", "share_of_atoms": 0.436, "formation_energy_eV_per_atom": -0.46, "structure_is_from": "the Materials Project"}, {"formula": "P4S7", "space_group": "P2_1/c", "share_of_atoms": 0.4, "formation_energy_eV_per_atom": -0.223, "structure_is_from": "the Materials Project"}, {"formula": "NiPS", "space_group": "Pbcn", "share_of_atoms": 0.164, "formation_energy_eV_per_atom": -0.461, "structure_is_by_analogy": true}], "energy_above_that_mixture_meV_per_atom": -62}, "measured": ["Measured on NiPS3 (monoclinic, C2/m): band gap 1.6 eV (approximate).", "Measured on NiPS3 (C2/m): band gap 1.6 eV.", "Measured on NiPS3 (monoclinic layered, C2/m): band gap 1.8 eV (single crystal, spectroscopic ellipsometry).", "Measured on NiPS3 (C2/m): optical gap 1.8 eV (roughly, the onset of absorption above weak d–d peaks, between 10 and 400 K, by spectroscopic ellipsometry, on a single crystal)."], "notes_on_the_results": {"notes": ["Through its 6 S, Ni shares edges with 3 Ni, and corners with 6 P. Through its 3 S, P shares corners with 6 Ni.", "The strongest bonds, judged by their lengths, form layers, and the shortest contact between those is S–S at 3.81 Å.", "The formation energy is relative to ferromagnetic fcc Ni, black P (measured enthalpies usually start from red P or else from white P, which lies higher) and orthorhombic S₈.", "The NiPS in the mixture lies 10 meV per atom below a measured form, which is in space group P2_13 (COD 9012257).", "Another structure of this formula, one from the Materials Project in space group C2/m, lies 1 meV per atom below the crystal, which counts as a tie, and has nearly the same volume."]}, "run_times": {"relaxation_and_ground_state": ["The learned potential PET-OMat, first guess at the structure, which DFT may not use (10 atoms): 13 s on 4 vCPUs (AMD EPYC).", "r²SCAN+rVV10 single point, 4 runs (10 atoms, 4×4×4 k-mesh): from 5 s (light settings) to 10 s (spin-polarised, light settings) on 4 vCPUs (AMD EPYC), summing to 33 s.", "r²SCAN+rVV10 single point, 6 runs (20 atoms, 32 k-points, spin-polarised, light settings): 6 to 9 s each on 16 vCPUs (AMD EPYC), summing to 46 s.", "r²SCAN+rVV10 relaxation, 4 runs (spin-polarised): from 12 s (10 atoms, 245 k-points, 2 steps) to 27 s (20 atoms, 120 k-points, 2 steps) on 16 vCPUs (AMD EPYC), summing to 67 s.", "r²SCAN+rVV10 single point with band energies, 3 runs (20 atoms, 120 k-points, spin-polarised): from 23 s (bands at 17 k-points) to 33 s (bands at 78 k-points) on 16 vCPUs (AMD EPYC), summing to 88 s.", "Together these used 57 vCPU-minutes."]}}